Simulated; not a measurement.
{"formula": "K4NaCuO2S", "space_group": "P4/mmm", "property": "Bader charges", "method": {"name": "r²SCAN+rVV10, with Bader's analysis of the density", "program": "our DFT code", "known_error": "In our tests on over 100 crystals, our DFT code's and VASP's mean charges of an element differed by 0.01 e in the median, and by about 0.3 e at most, in perchlorates, where our DFT code's match a calculation with all the electrons."}, "notes": ["A Bader charge is not an oxidation state: in a salt it's usually smaller, and in an alloy it also counts how the atoms share the space.", "Our own script averages the atoms' charges, and gives any maximum of the density on a bond between two like atoms of a non-metal or metalloid to those atoms.", "The remaining notes are on the crystal's structure and ground state.", "r²SCAN binds monovalent Cu in oxides too weakly against divalent Cu and the metal, by about 0.1 eV for each Cu atom in our test against measurement. So it makes Cu₂O unstable against CuO and Cu, though the real one is stable.", "r²SCAN+rVV10 puts Cu's and Ag's filled d levels too high, so such a compound's gap is typically 0.6 to 1.1 eV too narrow, and can close."], "values": {"mean_charges_e": {"K": 0.77, "Na": 0.86, "Cu": 0.31, "O": -1.35, "S": -1.56}, "mean_basin_volumes_Å3": {"K": 22.5, "Na": 10.5, "Cu": 28.8, "O": 17.6, "S": 46.7}}, "structure": {"cell": {"a": 5.275, "c": 7.992}, "sites": [["K", "4i", 0, 0.5, 0.2447], ["Na", "1a", 0, 0, 0], ["Cu", "1b", 0, 0, 0.5], ["O", "2g", 0, 0, 0.277], ["S", "1c", 0.5, 0.5, 0]], "relaxed_in": "r²SCAN+rVV10", "starting_structure": "a calculated one from the Open Quantum Materials Database"}, "ground_state": {"method": "r²SCAN+rVV10", "program": "our DFT code", "energy_above_hull_meV_per_atom": 38, "magnetic_order": "none"}, "notes_on_the_results": {"notes": ["The basins leave out 5% of the cell, where the density is under 0.001 electrons per bohr³."]}, "run_times": {"this_property": ["Our DFT code, r²SCAN+rVV10 single point with Bader charges (9 atoms, 245 k-points): 19 s on 4 vCPUs (Intel Xeon)."]}}